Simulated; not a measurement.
{"formula": "C11H10N2O4", "space_group": "P-1", "property": "band gap under pressure", "method": {"name": "r²SCAN+rVV10, from cells of slightly less and more volume with the shape and atoms relaxed, at 0 K", "program": "dft", "known_error": "In our tests of r²SCAN on nine mostly stiff crystals without moments, the gap's dE/d ln V was on average 1.0 eV from the measured one and its dE/dP 7 meV per GPa, though a soft crystal's error per GPa can be many times that."}, "notes": ["Its molecules, chains or layers are only weakly bound to one another, so the modulus, and any slope per GPa, is rough.", "The remaining notes are on the crystal's structure and ground state.", "In a crystal of molecules, the gap in r²SCAN+rVV10 was typically 35 to 45% narrower than by G₀W₀ in our tests."], "structure": {"cell": {"a": 5.523, "b": 9.238, "c": 11.451, "alpha": 67.86, "beta": 77.38, "gamma": 74.19}, "sites": [["C", "2i", 0.0281, 0.1963, 0.082], ["C", "2i", 0.1161, 0.6618, 0.91], ["C", "2i", 0.1799, 0.2568, 0.2178], ["C", "2i", 0.2493, 0.3488, 0.3826], ["C", "2i", 0.2958, 0.8748, 0.5826], ["C", "2i", 0.3308, 0.2469, 0.3105], ["C", "2i", 0.3593, 0.2344, 0.8109], ["C", "2i", 0.3962, 0.3389, 0.4705], ["C", "2i", 0.3751, 0.7725, 0.5119], ["C", "2i", 0.4146, 0.7084, 0.1769], ["C", "2i", 0.4406, 0.866, 0.6706], ["H", "2i", 0.0163, 0.1255, 0.0282], ["H", "2i", 0.0868, 0.5233, 0.8033], ["H", "2i", 0.0716, 0.4356, 0.37], ["H", "2i", 0.0515, 0.7301, 0.223], ["H", "2i", 0.1201, 0.9636, 0.5693], ["H", "2i", 0.2772, 0.5845, 0.9558], ["H", "2i", 0.2618, 0.7803, 0.4425], ["H", "2i", 0.3307, 0.4175, 0.5264], ["H", "2i", 0.3548, 0.0473, 0.1693], ["H", "2i", 0.3747, 0.9468, 0.7246], ["O", "2i", 0.1654, 0.3423, 0.7767], ["O", "2i", 0.1981, 0.7754, 0.2287], ["O", "2i", 0.3765, 0.0885, 0.8393], ["O", "2i", 0.4417, 0.6138, 0.1223], ["N", "2i", 0.0191, 0.6269, 0.8258], ["N", "2i", 0.2094, 0.1483, 0.1612]], "relaxed_in": "r²SCAN+rVV10", "starting_structure": "a measured one from the Crystallography Open Database"}, "values": {"gap_slope_with_pressure_meV_per_GPa": -161, "gap_slope_with_log_volume_eV": 1.98, "least_direct_gap_slope_with_log_volume_eV": 2.32, "hydrostatic_bulk_modulus_GPa": 12.3}, "ground_state": {"method": "r²SCAN+rVV10", "program": "dft", "energy_above_hull_meV_per_atom": 190, "band_gap_eV": 3.21, "magnetic_order": "none"}, "notes_on_the_results": {"notes": ["With 2% less and more volume (steps of 0.02 in ln V), and the shape and atoms relaxed, the pressure changes by +0.26 and −0.23 GPa, which is a bulk modulus of 12.3 GPa. Each 1% of volume changes a by 0.16%, b by 0.17% and c by 0.42%, and the angles too.", "The r²SCAN+rVV10 gap changes by −41 meV when squeezed and by +38 meV when stretched, so dE/d ln V is 1.98 eV and dE/dP is −161.3 meV per GPa.", "The least direct gap changes by −48 meV when squeezed and by +44 meV when stretched, so its dE/d ln V is 2.32 eV and its dE/dP is −188.9 meV per GPa.", "The remaining notes are on the crystal's structure and ground state.", "Its volume ends 7% smaller than in the measured structure from which it began. The calculation leaves out thermal and zero-point expansion."]}, "run_times": {"this_property": ["r²SCAN+rVV10 relaxation in a fixed cell, 11 runs (54 atoms, 80 k-points): from 13 s (2 steps) to 2.5 min (9 steps) on 16 vCPUs, summing to 19 min.", "r²SCAN+rVV10 single point with band energies, 3 runs (54 atoms, 24 k-points, bands at 40 k-points): 8 to 20 s each on 16 vCPUs, summing to 46 s.", "Together these used 5.3 vCPU-hours."]}}